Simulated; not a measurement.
{"property": "binding of a point defect to a dislocation", "host": "InP", "host_structure": "zinc-blende", "dislocation": "perfect screw dislocation", "burgers_vector": "1/2⟨110⟩, 4.18 Å long", "line": "⟨110⟩", "form": "glide set, reconstructed with a double period, which in r²SCAN lies 0.01 eV/Å above the lowest form found", "defect": "In in place of P", "series": ["Substitutes for P, and its vacancy, at the perfect screw dislocation (glide set) in InP, by defect", "In in place of P at the dislocations of InP, by dislocation"], "definition": "The defect's energy in the perfect crystal less that at its best place found at the core, each over the same cell without it, so that a positive value means attraction. The defect is defined by the atoms added and removed, and may take any shape. The main value has the Fermi level at the middle of each method's own gap, and on each side the charge that HSE06 makes stable there, among those found. The cores' own bands keep their filling.", "cell": "A periodic cell of 576 atoms, 16.7 Å long along the line, has two straight dislocations of opposite sign. Each lies 20 Å from the nearest other, and the cell was strained to cancel its mean stress, except along the line. They were begun undissociated, and the cell is too small for widely split partials. One dislocation takes the defect.", "method": "Plane-wave PAW DFT in our DFT code, at 0 K, with no vibrations or spin–orbit coupling. Every run has a cutoff of 330 eV (the middle of its fade, and below the program's default for many elements) and Gaussian smearing of 0.01 eV. r²SCAN relaxed the structures, at its own lattice. The values in HSE06 and a dielectric-dependent r²SCAN hybrid (10.3% exact exchange, which is 1/ε∞ in r²SCAN) are single points on those. Each supercell's energy follows our DFT code's search for lower electronic states, magnetic ones included. The reference is a perfect supercell of 576 atoms with the same length along the line. Forces are under 0.02 eV/Å, at the k-point (¼, ¼, ¼). Charged cells have Kumagai and Oba's correction, with r²SCAN's static permittivity (a mean of 12.7), and the two cells are aligned by the potential at the atoms farthest from the cores. A charge counts only where our own test finds its carriers bound to the defect, and not spread through the cell or along a core. A carrier that only a hybrid's own relaxation would trap is missed.", "search": "At the core the learned potential PET-MAD made 62 relaxations, from unlike sites and from random leaps. At each charge of the main search another learned potential relaxed 42 starts. DFT relaxed 24 structures: the lowest of those and some sites picked for their strain or bonding, and at other charges its own lowest and some with a bond opened. The perfect crystal was searched likewise, with 19 in DFT.", "known_errors": "This kind of calculation missed its small check against measurements. In Si, r²SCAN binds neutral O 44% and neutral B 90% more strongly than measured, and neutral Au 53% more weakly, though measurements average over sites. A weaker check of sites, mostly against images of nitride alloys, passed with 9 of 10: in eight cases in GaN, AlN and diamond (four from one experiment) r²SCAN puts the solute on the observed side of the core, as its size alone would, and in GaN it picks the dislocation that gathers more Al, but not the one that gathers more Mg. Binding energies in other hosts, and the charge levels, are unchecked. In 15 repeats, a cell with 1.8 times the atoms changed r²SCAN's binding by 0.025 eV (3%) on average, and by up to 0.08 eV (20%) for a charged dopant in GaAs. In 5, a longer line changed it by 0.016 eV (1%) on average. In 29 random cases, two searches from different seeds, one twice as wide and neither with exchanges of atoms, gave main values within 0.05 eV in 25. For a vacancy and an interstitial in SiC they differed by 0.6 and 0.7 eV (19 and 66%). In 6 cases the energy at some charge differed by over 0.1 eV, so the other charges and the levels are less sure. On 67 bindings in 14 semiconductors, r²SCAN in VASP differed by 0.024 eV (2%) on average, and at most by 0.18 eV (43%), for Cu in InP. That leaves out five in which VASP ended in another spin state, and those in which it gave no value. In 58 tests of r²SCAN, PBEsol and RPBE on small cells, these settings gave forces within 0.5% of those at 600 eV with the default cores.", "charge": {"at_the_core": 0, "in_the_perfect_crystal": 1}, "binding_energy_eV": {"r²SCAN": 2.01, "HSE06": 2.05, "dielectric-dependent r²SCAN hybrid": 2.02}, "agreement": "All find attraction. They span 0.04 eV, or 2% of their mean size.", "by_charge": {"+3": {"r²SCAN at the core": "not calculated", "r²SCAN in the perfect crystal": "4 In at 2.85–3.06 Å, 1.0 μB, and metastable, as freeing carriers to a band gains 0.23 eV"}, "+2": {"r²SCAN at the core": "2 P + 1 In at 2.54–2.85 Å, 0.0 μB, but not stable while the clean core is neutral, so the core itself may hold these carriers", "r²SCAN in the perfect crystal": "4 In at 2.85–3.12 Å, 2.0 μB"}, "+1": {"r²SCAN at the core": "1 P + 3 In at 2.52–3.01 Å, 1.0 μB", "r²SCAN in the perfect crystal": "4 In at 2.83 Å, 3.0 μB", "binding_eV": {"r²SCAN": 1.85, "HSE06": 1.95}}, "0": {"r²SCAN at the core": "2 P + 2 In at 2.58–2.92 Å, 0.0 μB", "r²SCAN in the perfect crystal": "4 In at 2.74–2.77 Å, 2.0 μB", "binding_eV": {"r²SCAN": 1.99, "HSE06": 2.1}}, "−1": {"r²SCAN at the core": "1 P + 3 In at 2.55–2.81 Å, 1.0 μB, but not stable while the clean core is neutral, so the core itself may hold these carriers", "r²SCAN in the perfect crystal": "4 In at 2.68–2.71 Å, 1.0 μB"}, "−2": {"r²SCAN at the core": "1 P + 3 In at 2.55–2.78 Å, 0.0 μB, but not stable while the clean core is neutral, so the core itself may hold these carriers", "r²SCAN in the perfect crystal": "4 In at 2.64–2.65 Å, 0.0 μB"}}, "charge_levels": {"about": "Transitions between the charges that count, in eV above the perfect crystal's valence edge, so with no shallow, hydrogen-like ones. HSE06 has only the charges that r²SCAN makes stable, or nearly so, in or near its gap, at the core or in the crystal. The core's are given only within the window in which the clean core stays neutral, as judged by the clean array's bands and by opening a bond to trap two carriers.", "r²SCAN": {"crystal's_gap": 1.03, "in_the_perfect_crystal": {"+1/0": 0.49, "0/−1": 0.75}, "window": [0.25, 0.93], "at_the_core": {"+1/0": 0.36}, "binding_eV_with_the_Fermi_level_at_the_window's_ends": [1.85, 1.81]}, "HSE06": {"crystal's_gap": 1.36, "in_the_perfect_crystal": {"+2/+1": 0.18, "+1/0": 0.73, "0/−1": 0.97, "−1/−2": 1.29}, "window": [0.55, 1.25], "at_the_core": {"+1/0": 0.59}, "binding_eV_with_the_Fermi_level_at_the_window's_ends": [1.95, 1.82]}}, "by_place": {"about": "r²SCAN's binding at each unlike place that it relaxed, with the charge 0 there and in the perfect crystal.", "columns": ["x from the core's middle (Å)", "y", "the clean site's volume (% over the crystal's)", "nearest atoms", "binding (eV)"], "rows": [[-0.6, -0.4, -4.1, "2 P + 2 In at 2.58–2.92 Å, with 0 μB, for 2 in the crystal", 1.99], [0.4, -0.3, -3.9, "1 P + 3 In at 2.53–2.95 Å, with 0 μB, for 2 in the crystal", 1.95], [0.3, -0.3, -4.1, "1 P + 3 In at 2.53–2.94 Å, with 0 μB, for 2 in the crystal", 1.88], [-1.1, 3.2, 3.9, "4 In at 2.78–2.80 Å, with 0 μB, for 2 in the crystal", 0.93], [3.3, -0.4, -4.2, "1 P + 4 In at 2.69–2.96 Å, with 0 μB, for 2 in the crystal", 0.52], [-10.6, -10.3, 0.0, "4 In at 2.70–2.81 Å, with 0 μB, for 2 in the crystal", -0.01, "between the dislocations"]]}, "structures_in_r²SCAN": {"about": "Of the main states. Atoms are given in Å from the guest, with z along the line, and at the core y normal to {111}. The crystal's nearest neighbours are 2.56 Å apart. A Löwdin charge depends on its basis, and suits only a comparison of the two places.", "clean_core": {"period_ang": 8.35, "in_8.35_ang_of_line": {"rings_of_3_4_5_or_7_atoms": {"5": 4, "7": 8}, "atoms_without_their_four_usual_neighbours": {"In bonded to 1 In and 3 P": 2, "P bonded to 3 In and 1 P": 2}}, "shortest_and_longest_bonds_ang": {"In–P": [2.52, 2.69], "P–P": [2.26, 2.26], "In–In": [2.95, 2.95]}, "least_and_greatest_bond_angle_deg": [90, 128]}, "at_the_core": {"ang_from_the_core's_middle": 0.7, "clean_site's_Voronoi_volume_percent_over_the_crystal's": -4.1, "clean_site's_neighbours": {"In": 3, "P": 1}, "electron's_potential_energy_at_the_clean_site_over_the_far_atoms'_eV": -0.5, "nearest_atoms": "2 P + 2 In at 2.58–2.92 Å", "ang_off_its_site": 0.94, "host_atoms_that_moved_over_0.3_bonds": 1, "Lowdin_charge_e": 0.17, "moment_added_to_the_cell_muB": 0.0, "atoms": ["In 0.00 0.00 0.00", "P 0.85 0.10 2.43", "P -2.66 0.32 -0.52", "In 0.65 -2.36 -1.48", "In 0.45 1.52 -2.46", "In 2.95 1.24 -0.77", "In -2.89 -2.24 -0.14", "In 0.82 -2.44 2.63", "P 2.05 -3.28 0.56", "P -1.61 -3.13 2.04", "P -0.60 3.73 -1.52", "In -0.79 1.25 3.93", "P -1.71 -3.19 -2.16", "P 4.32 0.24 1.18", "In -4.15 1.14 1.38"]}, "in_the_perfect_crystal": {"nearest_atoms": "4 In at 2.83 Å", "ang_off_its_site": 0.01, "host_atoms_that_moved_over_0.3_bonds": 0, "Lowdin_charge_e": -0.04, "moment_added_to_the_cell_muB": 3.0, "guest's_Hirshfeld_moment_muB": 0.8, "charge_correction_eV": 0.05, "atoms": ["In 0.00 0.00 0.00", "In -0.01 -2.83 0.00", "In -1.34 0.95 2.31", "In -1.35 0.95 -2.31", "In 2.67 0.95 0.00", "P 0.01 0.00 4.23", "P 0.01 0.00 -4.23", "P 3.66 0.00 -2.13", "P 1.23 -3.45 2.13", "P 1.23 -3.45 -2.13", "P 3.67 0.00 2.13", "P 2.43 3.47 0.00", "P -2.46 -3.45 0.00", "P -3.68 0.00 2.11", "P -1.23 3.48 -2.11", "P -1.22 3.48 2.11", "P -3.69 0.00 -2.11"]}}, "run_times": ["r²SCAN relaxation of the host alone in the dipole's cell, with a search for lower electronic states, in our DFT code (576 atoms): 54 s on one H200.", "a search of a defect's sites and shapes, with the learned potential PET-MAD, 2 runs (576 atoms): 218 to 276 s each on 16 vCPUs (AMD EPYC, Intel Xeon).", "r²SCAN relaxation of the defect in the dipole's cell, with a search for lower electronic states, in our DFT code, 24 runs (576 atoms): 52 to 474 s each on one H100.", "relaxations with a learned potential, and not DFT, 11 runs (576 atoms): 6 to 13 s each on one shared H100.", "r²SCAN relaxation of the host after the guest has left, in the dipole's cell, with a search for lower electronic states, in our DFT code, 3 runs (576 atoms): 57 to 64 s each on one H100.", "HSE06 single point of the defect in the dipole's cell, with a search for lower electronic states, in our DFT code, 5 runs (576 atoms): 124 to 133 s each on one H100.", "HSE06 single point of the host alone in the dipole's cell, with a search for lower electronic states, in our DFT code (576 atoms): 109 s on one H200.", "r²SCAN relaxation of carriers that the clean core traps, in the dipole's cell, with a search for lower electronic states, in our DFT code, 3 runs (576 atoms): 59 to 450 s each on one H200.", "r²SCAN relaxation of carriers that the clean core traps, in the dipole's cell, with a search for lower electronic states, in our DFT code (576 atoms): 65 s on one H100.", "HSE06 single point of carriers that the clean core traps, in the dipole's cell, with a search for lower electronic states, in our DFT code, 2 runs (576 atoms): 107 to 114 s each on one H200.", "dielectric-dependent r²SCAN hybrid single point of the defect in the dipole's cell, with a search for lower electronic states, in our DFT code (576 atoms): 168 s on one H100.", "dielectric-dependent r²SCAN hybrid single point of the host alone in the dipole's cell, with a search for lower electronic states, in our DFT code (576 atoms): 151 s on one H100.", "r²SCAN relaxation of the host alone in the perfect supercell, with a search for lower electronic states, in our DFT code (576 atoms): 46 s on one H100.", "r²SCAN relaxation of the defect in the perfect supercell, with a search for lower electronic states, in our DFT code, 13 runs (576 atoms): 78 to 711 s each on one H200.", "r²SCAN relaxation of the defect in the perfect supercell, with a search for lower electronic states, in our DFT code, 6 runs (576 atoms): 54 to 190 s each on one H100.", "HSE06 single point of the defect in the perfect supercell, with a search for lower electronic states, in our DFT code, 2 runs (576 atoms): 122 to 138 s each on one H200.", "HSE06 single point of the host alone in the perfect supercell, with a search for lower electronic states, in our DFT code (576 atoms): 111 s on one H200.", "HSE06 single point of the defect in the perfect supercell, with a search for lower electronic states, in our DFT code, 4 runs (576 atoms): 115 to 144 s each on one H100.", "dielectric-dependent r²SCAN hybrid single point of the defect in the perfect supercell, with a search for lower electronic states, in our DFT code (576 atoms): 154 s on one H100.", "dielectric-dependent r²SCAN hybrid single point of the host alone in the perfect supercell, with a search for lower electronic states, in our DFT code (576 atoms): 148 s on one H200."]}